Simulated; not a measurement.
{"material": "amorphous Si₆₈P₂₀K₁₂ oxide", "nominal_atomic_percent": {"K": 4.11, "O": 65.75, "P": 6.85, "Si": 23.29}, "how_its_cells_were_made": "The learned potential PET-MAD-S 1.6 cooled 6 melts of about 100 atoms (starting temperature 3800 to 4500 K) at 83 to 98 K/ps, with its pressure corrected to DFT's, to 45% of their starting temperature, and then to 300 K in a few ps. VASP, in r²SCAN+rVV10 without spin, then relaxed each glass's atoms and volume at 0 K. Springs kept the hot anions from pairing. So fast a quench leaves more disorder than a real glass has, and the composition may really crystallise or unmix.", "cell": "Number 2 of 6. One cell's values scatter about the glass's.", "atoms_in_the_cell": {"K": 3, "O": 67, "P": 7, "Si": 24}, "structure": {"method": "A learned potential's quench, last relaxed in r²SCAN+rVV10 by our DFT code.", "cubic_cell_side_angstrom": 11.379, "positions_angstrom": {"K": [[0.55, 8.0, 7.38], [8.14, 6.99, 5.76], [3.89, 6.69, 5.67]], "O": [[2.97, 3.92, 8.36], [5.53, 3.23, 8.5], [7.13, 9.55, 4.86], [8.34, 5.6, 10.23], [4.56, 9.18, 4.96], [3.34, 10.35, 7.18], [4.15, 10.92, 9.69], [7.8, 2.07, 7.86], [5.84, 9.54, 2.55], [4.24, 3.48, 6.17], [10.89, 0.52, 10.2], [10.15, 3.65, 10.28], [6.27, 1.01, 9.73], [1.81, 0.16, 9.15], [8.89, 0.02, 9.02], [3.29, 8.56, 0.39], [1.32, 0.54, 3.0], [10.81, 2.85, 4.98], [7.04, 5.03, 2.92], [8.23, 7.26, 2.83], [1.8, 5.57, 6.83], [1.19, 7.24, 0.56], [2.68, 2.48, 4.27], [9.41, 10.19, 11.11], [6.87, 6.84, 0.8], [9.47, 4.17, 3.45], [5.58, 11.29, 6.11], [8.29, 11.23, 6.51], [6.05, 7.32, 3.84], [10.31, 1.44, 7.22], [0.1, 5.17, 4.47], [3.28, 6.03, 10.88], [6.03, 10.4, 0.07], [4.03, 4.71, 3.88], [1.45, 0.78, 0.55], [10.61, 0.27, 1.67], [8.03, 10.88, 1.75], [7.57, 3.13, 10.26], [0.21, 2.57, 1.87], [2.63, 5.4, 1.97], [6.35, 7.6, 7.43], [5.36, 2.41, 4.11], [6.35, 9.89, 8.84], [9.98, 9.19, 2.18], [10.87, 6.81, 2.73], [4.47, 3.66, 1.61], [0.94, 4.73, 0.09], [9.42, 7.31, 0.48], [5.01, 7.78, 9.7], [3.25, 11.36, 4.74], [1.14, 2.5, 10.04], [2.21, 8.12, 9.78], [7.29, 0.73, 4.3], [1.01, 3.12, 7.08], [5.76, 0.72, 2.12], [8.74, 4.24, 1.0], [4.96, 6.17, 2.06], [10.62, 7.47, 5.16], [1.0, 0.94, 5.63], [0.9, 9.71, 0.06], [1.59, 7.17, 4.18], [9.41, 4.71, 5.95], [0.69, 4.77, 8.91], [3.69, 1.45, 7.81], [10.68, 9.62, 8.96], [7.59, 2.53, 2.56], [7.61, 7.99, 9.91]], "P": [[10.22, 4.3, 4.79], [10.04, 10.65, 9.77], [1.76, 8.56, 11.28], [1.62, 4.42, 7.72], [0.53, 1.15, 1.78], [0.16, 6.8, 4.19], [4.11, 4.92, 2.28]], "Si": [[8.69, 4.15, 10.79], [6.39, 8.24, 8.84], [3.68, 7.55, 10.46], [6.46, 1.64, 3.25], [7.08, 11.05, 5.48], [9.53, 10.48, 1.35], [2.02, 5.81, 0.54], [6.67, 6.56, 2.44], [6.42, 10.71, 1.59], [6.78, 2.38, 9.09], [1.06, 0.92, 10.35], [9.6, 7.61, 2.08], [4.16, 2.99, 7.7], [5.89, 8.89, 4.03], [0.35, 3.88, 10.26], [2.06, 0.99, 4.39], [4.17, 10.54, 5.77], [8.18, 4.0, 2.48], [5.76, 10.89, 9.94], [8.04, 6.97, 11.06], [4.08, 3.23, 4.57], [0.05, 2.08, 6.26], [8.84, 0.87, 7.62], [3.26, 0.02, 8.45]]}}, "density": {"method": "The volume that VASP's r²SCAN+rVV10 gave after the learned potential's quench.", "known_error": "It was 4% from the measured density (root mean square) in 45 oxide glasses and dense films.", "g_per_cm3": 2.34}, "thermal_conductivity": {"method": "Calculated by the harmonic theory of Allen and Feldman, in r²SCAN+rVV10 without spin, by our plane-wave PAW DFT code. That relaxed the cell's atoms again at its volume, to 0.003 eV/Å, and found its force constants by perturbation theory, at 500 eV and Γ. They were interpolated to 4×4×4 wavevectors, with the long-ranged forces of the Born charges. A mode's diffusivity sums its couplings to the others by the heat flux, and we gave that sum's delta function a Gaussian's standard deviation of 1.5 meV, which is four spacings of the lower half of the modes. The modes have Bose–Einstein statistics, and the structure is frozen at every temperature. Anharmonicity, the long free paths of sound waves, any electrons' heat and a film's interfaces are left out.", "known_error": "It usually reads low, and it failed its check on films. For about 55 bulk oxide glasses at room temperature, it gave a median 0.8 of the measured value, and 0.65 to 1.1 for eight in ten. About a quarter of those were measured as diffusivities, which we multiplied by our own heat capacities. For 19 oxide and nitride films the median was 0.8 too, but that range was 0.5 to 1.6, and it predicted the changes between one laboratory's films no better than assuming none. In–Zn and In–Ga–Zn oxides read 0.45 to 0.75, and no oxide of Hf or Zr could be checked. Other temperatures are nearly unchecked, and the cold values can be much lower still, as Si₃N₄'s was at 100 K.", "at_300_k_w_per_m_k": 0.787, "along_x_y_and_z_at_300_k_w_per_m_k": [0.82, 0.704, 0.836], "by_temperature_w_per_m_k": {"100 K": 0.408, "150 K": 0.554, "200 K": 0.656, "250 K": 0.73, "300 K": 0.787, "400 K": 0.865, "500 K": 0.915, "600 K": 0.948}}, "dielectric_response": {"method": "Perturbation theory in r²SCAN+rVV10 by our DFT code, on a shifted 2×2×2 mesh, with the ions' part from the harmonic modes at Γ. One soft mode can dominate that part in a cell.", "known_error": "These weren't themselves checked against measurements. In 356 oxide cells both constants were a median 2% above those of a method in VASP, whose static constant erred by about 25% against measured oxides. That one was 1.6 to 1.8 times too high for five of nine films with much La or Zr, and only 0.4 to 0.6 of the four highest measured constants, those of Nb₂O₅, SrTa₂O₆, LaLuO₃ and a bismuth borate.", "electronic_dielectric_constant": 2.21, "static_dielectric_constant": 5.17, "mean_born_charges_e": {"K": 1.21, "O": -1.57, "P": 3.31, "Si": 3.27}}, "run_times": ["r²SCAN+rVV10 relaxation, perturbation theory with a field and Allen–Feldman sums in our DFT code (101 atoms): 594 s on 16 vCPUs (AMD EPYC)."]}